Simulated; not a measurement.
{"material": "amorphous SiO₂/largely crystalline HfO₂ with an oxide layer of 75% Sn and 25% W", "family": "dipole layers between amorphous silica and largely crystalline hafnia", "design": {"dopant": "Sn", "codopant": "W", "share": 25}, "added_cations_1e14_per_cm2": {"Sn": 5.44, "W": 1.81}, "method": "Learned potentials made this structure. NEP89 quenched the two films, and PET-MAD relaxed them, and then, with every mass set to 25 u, melted the middle of the stack at 5000 K, held it at 3200 K for 4.5 ps, cooled it to 1400 K in 9 ps and then to 100 K, and relaxed it. r²SCAN at 500 eV (PAW, Γ point, dipole correction) then relaxed it for up to 12 steps, towards 0.12 eV/Å. Atoms tagged 0 stayed where the potentials put them, and those tagged 2 moved as one body. The undoped stacks' and crystalline oxides' values were calculated beforehand in the DFT code, with the same PAW files. A threshold shift is the vacuum step of a blank, which is the same stack with a layer of HfO₂, less this stack's.", "check_against_measurements": "This method missed its check: for six elements, differences between mean shifts were 0.32 V off, where 0.25 was allowed and predicting no change gives 0.44. That supports a large change's direction, and not its size. The other quantities are unchecked. No measured shift was compared for Sn. No measured shift was compared for W.", "limits": "There is no silicon channel, gate metal or fixed charge, and the layer was put at the interface by hand. The potentials have no explicit long-range electrostatics. PET-MAD's energies favour large dipoles more than r²SCAN's do, so it probably exaggerates differences between layers. The slab's free faces can set its gap. The melt's height is fixed by an assumed volume for each oxide, which the added thickness mostly repeats.", "note": "This is one small glass. Its step scatters from glass to glass by 0.6 to 1.2 V, depending on the layer, so only the mean of many is a prediction. A state's shares are as the DFT code divides it among the atoms, and another division would give other shares.", "zero_of_the_shifts": "The blank only adds HfO₂ to HfO₂, which should shift nothing, yet its vacuum step lies 0.26 ± 0.05 V from that of the stack with no layer, for an unknown cause. So the zero of these shifts is unsure by about that much, and those from the blank were mostly more negative than the measured ones. This layer's mean shift is negative from the blank and positive from the stack with no layer, so the calculation doesn't show which way it moves a threshold.", "threshold_shift_of_all_cells_V": {"mean": -0.111, "standard_error": 0.076, "cells": 116, "mean_from_the_stack_with_no_layer": 0.153}, "r2SCAN": {"vacuum_step_hafnia_less_silica_eV": 0.44, "slab_gap_eV": 2.227, "highest_filled_state_shares": {"Si": 0.0, "O": 0.95, "Hf": 0.05, "Sn": 0.0, "W": 0.0}, "lowest_empty_state_shares": {"Si": 0.03, "O": 0.58, "Hf": 0.02, "Sn": 0.36, "W": 0.01}, "threshold_shift_V": -1.291, "largest_force_left_eV_per_angstrom": 0.174, "dopants": {"Sn": {"effective_coordination_number": 4.59, "oxygen_bond_angstrom": 2.013, "share_of_its_oxygens_on_Si": 0.38, "share_of_its_oxygens_on_Hf": 0.38}, "W": {"effective_coordination_number": 4.29, "oxygen_bond_angstrom": 1.806, "share_of_its_oxygens_on_Si": 0.11, "share_of_its_oxygens_on_Hf": 0.56}}, "Si_O_Si_bridges": 42, "oxygens_on_one_Si": 11, "O_O_bonds": 0}, "structure_from_the_learned_potentials": {"cell_angstrom": [10.5, 10.5, 30.0], "elements": "Si O Si O O O O O O Si O O O O Si Si O Si O Si O O O O Si O Si Si O O Si O O Si Si Si O O O Si O Si O O O Si Si Si Si O O O O O O O O O O O Si Si O O Si O O Si O O O O O O O Hf Hf O O Hf O O O Hf O O Hf O Hf O O Hf O Hf O O Hf Hf O O Hf O O Hf O O O O Hf Hf Hf O O O O O Hf O Hf O O O O O O O O Hf Hf O O O Hf Hf Hf O O O O O O Hf Hf O O O O Sn W Sn O Sn Sn O Sn O O O O O O O O O O O O Sn O W", "tags": "00010100001101010001111001111001111101100101001000011001000111011110001111212111112121212121211111221211212122221112212222211211122122121222122211111111111111111111111111", "positions_angstrom": [[9.522, 5.212, 6.608], [1.116, 10.161, 7.819], [8.882, 2.516, 6.602], [1.956, 9.609, 11.896], [2.77, 6.05, 5.776], [8.129, 3.208, 12.504], [8.828, 3.955, 5.824], [6.67, 3.954, 9.174], [2.35, 8.626, 5.894], [1.227, 9.735, 6.229], [10.307, 8.049, 12.495], [9.492, 5.514, 12.81], [7.623, 1.512, 6.334], [4.684, 8.138, 10.394], [9.323, 7.994, 6.548], [3.328, 4.403, 9.372], [2.025, 3.406, 5.513], [4.542, 7.228, 9.059], [2.175, 1.933, 7.564], [2.976, 0.195, 11.24], [8.453, 1.193, 10.744], [0.787, 1.757, 9.792], [2.58, 1.704, 11.689], [5.944, 7.46, 8.24], [6.15, 8.318, 6.86], [4.509, 10.358, 11.629], [9.612, 6.999, 13.508], [10.5, 8.406, 9.395], [2.812, 0.164, 9.601], [8.635, 5.38, 7.976], [1.447, 2.0, 6.107], [6.88, 9.559, 10.514], [6.126, 2.252, 11.092], [7.472, 1.846, 11.903], [8.417, 4.69, 11.873], [1.431, 2.686, 11.043], [1.71, 0.561, 5.386], [4.232, 3.089, 9.568], [6.082, 8.53, 12.797], [3.375, 7.465, 6.344], [9.518, 6.581, 5.766], [7.824, 3.971, 15.642], [7.717, 8.217, 6.44], [4.175, 5.756, 9.678], [3.365, 7.484, 7.97], [2.111, 4.739, 6.49], [1.378, 8.089, 12.01], [8.258, 4.146, 8.951], [6.875, 0.624, 7.501], [3.033, 4.495, 7.785], [9.944, 7.774, 8.054], [7.143, 5.161, 14.799], [0.378, 3.042, 12.201], [5.924, 9.937, 6.953], [8.842, 2.826, 8.199], [9.559, 9.424, 10.13], [4.935, 7.755, 5.889], [0.576, 4.932, 6.988], [10.242, 9.147, 5.86], [1.119, 7.763, 10.288], [8.186, 10.318, 9.963], [5.763, 2.686, 9.596], [5.98, 1.523, 8.493], [7.11, 5.634, 11.808], [5.541, 9.135, 11.364], [8.977, 4.457, 10.362], [9.444, 3.969, 15.353], [1.67, 0.915, 8.716], [10.326, 1.927, 6.23], [8.086, 10.448, 8.346], [2.045, 4.045, 10.322], [2.19, 7.085, 12.884], [4.923, 3.502, 19.789], [8.843, 6.449, 17.255], [1.397, 4.695, 24.609], [1.353, 10.425, 19.428], [8.402, 6.14, 23.079], [4.824, 2.594, 16.917], [7.5, 8.977, 19.618], [10.361, 7.709, 20.494], [10.073, 9.372, 19.39], [1.492, 1.137, 21.022], [6.645, 2.304, 22.603], [10.074, 2.815, 20.452], [1.39, 2.251, 24.547], [3.915, 0.124, 16.436], [3.146, 3.547, 24.186], [0.372, 6.939, 18.71], [6.647, 3.554, 24.19], [1.366, 6.272, 20.892], [4.9, 9.945, 24.606], [3.231, 2.454, 20.473], [10.144, 7.547, 22.588], [3.278, 7.584, 20.432], [8.291, 1.147, 20.916], [1.602, 8.852, 20.758], [8.46, 0.098, 19.14], [3.012, 6.086, 14.68], [6.65, 10.274, 22.793], [8.403, 9.952, 24.604], [6.461, 2.303, 20.433], [3.15, 5.018, 22.794], [4.824, 6.32, 21.094], [6.408, 7.503, 20.373], [10.147, 10.273, 22.782], [2.732, 3.652, 18.095], [3.145, 2.297, 22.598], [1.515, 3.639, 20.482], [4.9, 0.888, 23.084], [10.15, 8.8, 24.172], [1.398, 0.885, 23.071], [10.139, 2.301, 22.592], [8.608, 0.528, 17.113], [4.164, 5.471, 16.255], [8.513, 6.528, 20.631], [8.398, 2.259, 24.555], [4.9, 6.136, 23.082], [9.438, 10.166, 14.4], [3.151, 8.799, 24.176], [6.66, 7.552, 22.597], [3.154, 7.545, 22.593], [3.152, 10.27, 22.785], [4.894, 4.697, 24.614], [6.296, 5.978, 18.908], [4.839, 8.702, 20.222], [1.4, 7.504, 24.542], [4.863, 1.243, 21.055], [1.488, 5.126, 19.003], [8.171, 5.151, 18.854], [8.41, 7.508, 24.554], [6.649, 5.024, 22.8], [5.117, 8.167, 17.213], [8.398, 0.892, 23.077], [1.399, 6.131, 23.075], [4.657, 4.804, 17.98], [4.893, 2.254, 24.56], [10.237, 1.392, 19.166], [4.905, 7.504, 24.552], [8.399, 4.702, 24.611], [10.149, 5.018, 22.79], [3.074, 1.106, 19.024], [6.655, 8.802, 24.182], [10.145, 3.548, 24.182], [1.401, 9.945, 24.597], [4.578, 6.106, 13.544], [6.725, 1.287, 18.675], [8.119, 7.638, 13.888], [6.475, 1.332, 16.648], [3.609, 8.902, 16.938], [7.54, 9.719, 14.108], [2.786, 7.974, 15.632], [0.404, 3.391, 14.176], [6.438, 6.446, 13.48], [1.303, 5.764, 16.836], [2.945, 1.831, 17.138], [7.286, 2.478, 15.279], [1.976, 4.474, 14.339], [6.382, 10.121, 15.613], [2.69, 8.805, 18.503], [0.946, 1.801, 15.226], [10.088, 4.343, 18.994], [1.371, 0.47, 17.313], [7.456, 4.118, 17.258], [10.404, 6.784, 14.882], [8.043, 3.653, 20.256], [7.086, 0.709, 12.928], [0.085, 8.775, 16.668], [10.288, 0.321, 16.059], [3.341, 6.057, 18.96], [10.464, 6.992, 16.772]]}, "structure_after_r2SCAN": {"cell_angstrom": [10.5, 10.5, 30.0], "elements": "Si O Si O O O O O O Si O O O O Si Si O Si O Si O O O O Si O Si Si O O Si O O Si Si Si O O O Si O Si O O O Si Si Si Si O O O O O O O O O O O Si Si O O Si O O Si O O O O O O O Hf Hf O O Hf O O O Hf O O Hf O Hf O O Hf O Hf O O Hf Hf O O Hf O O Hf O O O O Hf Hf Hf O O O O O Hf O Hf O O O O O O O O Hf Hf O O O Hf Hf Hf O O O O O O Hf Hf O O O O Sn W Sn O Sn Sn O Sn O O O O O O O O O O O O Sn O W", "tags": "00010100001101010001111001111001111101100101001000011001000111011110001111212111112121212121211111221211212122221112212222211211122122121222122211111111111111111111111111", "positions_angstrom": [[9.522, 5.212, 6.608], [1.116, 10.161, 7.819], [8.882, 2.516, 6.602], [2.015, 9.662, 11.866], [2.77, 6.05, 5.776], [8.098, 3.231, 12.443], [8.828, 3.955, 5.824], [6.67, 3.954, 9.174], [2.35, 8.626, 5.894], [1.227, 9.735, 6.229], [10.366, 8.04, 12.246], [9.544, 5.495, 12.655], [7.623, 1.512, 6.334], [4.701, 8.169, 10.36], [9.323, 7.994, 6.548], [3.319, 4.409, 9.378], [2.025, 3.406, 5.513], [4.542, 7.228, 9.059], [2.175, 1.933, 7.564], [3.044, 0.223, 11.199], [8.443, 1.264, 10.663], [0.792, 1.744, 9.788], [2.646, 1.73, 11.637], [5.944, 7.46, 8.24], [6.15, 8.318, 6.86], [4.575, 10.378, 11.568], [9.719, 6.994, 13.29], [10.592, 8.552, 9.273], [2.843, 0.177, 9.558], [8.635, 5.38, 7.976], [1.447, 2.0, 6.107], [6.95, 9.537, 10.47], [6.095, 2.253, 11.084], [7.468, 1.86, 11.857], [8.405, 4.697, 11.805], [1.446, 2.676, 11.038], [1.71, 0.561, 5.386], [4.226, 3.097, 9.537], [6.166, 8.521, 12.716], [3.375, 7.465, 6.344], [9.518, 6.581, 5.766], [7.742, 3.868, 15.389], [7.717, 8.217, 6.44], [4.167, 5.763, 9.678], [3.365, 7.484, 7.97], [2.111, 4.739, 6.49], [1.452, 8.135, 11.815], [8.258, 4.146, 8.951], [6.875, 0.624, 7.501], [3.033, 4.495, 7.785], [9.944, 7.774, 8.054], [7.215, 5.139, 14.543], [0.38, 2.944, 12.201], [5.924, 9.937, 6.953], [8.842, 2.826, 8.199], [9.664, 9.543, 10.055], [4.935, 7.755, 5.889], [0.576, 4.932, 6.988], [10.242, 9.147, 5.86], [1.266, 7.922, 10.098], [8.234, 10.348, 9.951], [5.754, 2.691, 9.59], [5.98, 1.523, 8.493], [7.148, 5.694, 11.685], [5.601, 9.142, 11.322], [9.016, 4.413, 10.328], [9.383, 3.774, 15.176], [1.67, 0.915, 8.716], [10.326, 1.927, 6.23], [8.086, 10.448, 8.346], [2.031, 4.044, 10.312], [2.261, 7.061, 12.591], [4.946, 3.452, 19.383], [8.839, 6.279, 16.818], [1.375, 4.651, 24.167], [1.375, 10.352, 19.027], [8.38, 6.096, 22.637], [4.701, 2.735, 16.508], [7.513, 8.907, 19.097], [10.346, 7.705, 20.1], [10.083, 9.347, 18.965], [1.426, 1.125, 20.574], [6.623, 2.26, 22.161], [10.12, 2.696, 19.99], [1.369, 2.207, 24.105], [4.092, 0.284, 16.111], [3.124, 3.503, 23.744], [0.393, 6.943, 18.296], [6.625, 3.51, 23.748], [1.334, 6.262, 20.466], [4.878, 9.901, 24.164], [3.229, 2.443, 20.038], [10.122, 7.503, 22.146], [3.288, 7.549, 20.027], [8.325, 1.072, 20.416], [1.571, 8.83, 20.383], [8.454, 0.032, 18.624], [2.996, 6.151, 14.436], [6.628, 10.23, 22.351], [8.381, 9.908, 24.162], [6.457, 2.216, 19.995], [3.128, 4.974, 22.352], [4.824, 6.288, 20.648], [6.403, 7.493, 19.952], [10.125, 10.229, 22.34], [2.71, 3.647, 17.757], [3.123, 2.253, 22.156], [1.508, 3.612, 20.099], [4.878, 0.844, 22.642], [10.128, 8.756, 23.73], [1.376, 0.841, 22.629], [10.117, 2.257, 22.15], [8.709, 0.454, 16.648], [4.183, 5.565, 15.94], [8.51, 6.486, 20.198], [8.376, 2.215, 24.113], [4.878, 6.092, 22.64], [9.67, 10.347, 14.003], [3.13, 8.755, 23.734], [6.638, 7.508, 22.155], [3.132, 7.501, 22.151], [3.13, 10.226, 22.343], [4.872, 4.653, 24.172], [6.303, 5.974, 18.504], [4.846, 8.689, 19.828], [1.378, 7.46, 24.099], [4.831, 1.193, 20.597], [1.487, 5.089, 18.624], [8.159, 5.076, 18.531], [8.388, 7.464, 24.112], [6.627, 4.98, 22.358], [5.015, 8.258, 16.81], [8.376, 0.848, 22.635], [1.377, 6.087, 22.633], [4.695, 4.791, 17.619], [4.871, 2.21, 24.118], [10.327, 1.352, 18.592], [4.883, 7.46, 24.11], [8.377, 4.658, 24.169], [10.127, 4.974, 22.348], [2.996, 1.142, 18.549], [6.633, 8.758, 23.74], [10.124, 3.504, 23.74], [1.379, 9.901, 24.154], [4.61, 6.23, 13.349], [6.683, 1.212, 18.202], [8.273, 7.661, 13.771], [6.13, 1.293, 16.254], [3.534, 9.044, 16.591], [7.78, 9.748, 14.016], [2.712, 8.098, 15.303], [0.485, 3.508, 14.118], [6.476, 6.515, 13.356], [1.313, 5.656, 16.457], [2.832, 1.91, 16.673], [7.106, 2.432, 14.972], [2.137, 4.437, 13.985], [6.459, 10.023, 15.381], [2.724, 8.762, 18.194], [1.17, 1.993, 15.292], [10.082, 4.287, 18.595], [1.614, 0.076, 16.805], [7.328, 4.046, 16.974], [10.664, 6.681, 14.538], [8.038, 3.573, 19.865], [7.145, 0.638, 12.799], [-0.156, 8.667, 16.222], [10.437, 0.252, 15.78], [3.324, 6.021, 18.582], [10.445, 6.901, 16.454]]}, "run_times": ["melt and quench of 2 cells with the learned potential PET-MAD, 64 runs (170 atoms): 2,104 to 5,144 s each on 4 vCPUs (AMD EPYC, Intel Xeon).", "r²SCAN relaxation, 128 runs (170 atoms): 124 to 938 s each on 16 vCPUs (AMD EPYC, Intel Xeon).", "HSE06 single point, 3 runs (170 atoms): 432 to 1,078 s each on 16 vCPUs (AMD EPYC, Intel Xeon)."]}